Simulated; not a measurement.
{"formula": "Sc5Ga2Sb2", "space_group": "Cmce", "property": "Bader charges", "method": {"name": "r²SCAN, with Bader's analysis of the density", "program": "our DFT code", "known_error": "In our tests on over 100 crystals, our DFT code's and VASP's mean charges of an element differed by 0.01 e in the median, and by about 0.3 e at most, in perchlorates, where our DFT code's match a calculation with all the electrons."}, "notes": ["A Bader charge is not an oxidation state: in a salt it's usually smaller, and in an alloy it also counts how the atoms share the space.", "Our own script averages the atoms' charges, and gives any maximum of the density on a bond between two like atoms of a non-metal or metalloid to those atoms.", "Electrons between the atoms, as in an electride, count as an atom's unless the density has a maximum there.", "The values leave out spin–orbit coupling."], "caution": "The crystal's structure or ground state is in some doubt; see the notes after the results.", "values": {"mean_charges_e": {"Sc": 1.49, "Ga": -1.94, "Sb": -1.78}, "mean_basin_volumes_Å3": {"Sc": 12.6, "Ga": 29.6, "Sb": 38.8}}, "structure": {"cell": {"a": 14.41, "b": 7.448, "c": 7.454}, "sites": [["Sc", "4a", 0, 0, 0], ["Sc", "16g", 0.1275, 0.168, 0.3325], ["Ga", "8f", 0, 0.1279, 0.6266], ["Sb", "8d", 0.2058, 0, 0]], "relaxed_in": "r²SCAN", "starting_structure": "a calculated one from the Alexandria database"}, "ground_state": {"method": "r²SCAN", "program": "our DFT code", "energy_above_hull_meV_per_atom": 0, "magnetic_order": "ferromagnetic", "kind_of_order_is_decided_in_this_method": false}, "notes_on_the_results": {"notes": ["The remaining notes are on the crystal's structure and ground state.", "The magnetic order is undecided, since the lowest states are too close to rank with confidence. DFT often gives a metal weak moments that the real one lacks, so this one's may not be real."]}, "run_times": {"this_property": ["Our DFT code, r²SCAN single point with Bader charges (18 atoms, 300 k-points, spin-polarised): 82 s on 16 vCPUs (AMD EPYC)."]}}